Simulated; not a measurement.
{"formula": "Sc11Co4Ga9", "space_group": "Cmmm", "property": "magnetic ground state among collinear orders", "method": {"name": "r²SCAN", "program": "dft", "known_error": "On metals of V to Ni other than oxides and halides in our tests, it told rightly whether a magnet has a net moment or is an antiferromagnet in 82 of 96, made strong magnets' net moments 14% too large on average, and gave moments to 13 of 22 that have no magnetic order. Its competing phases and elements may have used any of our builds. Put on one zero, their energies agreed within 0.13 meV per atom in nine of ten, but about one magnetic run in fifty ended in another state."}, "notes": ["The moments are spins alone, and a site's is that within a sphere whose radius is about 0.4 of its atom's shortest bond.", "A label such as Sc2 counts that element's sites, in the structure's order.", "r²SCAN puts the magnetic metals Cr, Fe and Co too low in energy beside many of their compounds, so one that has been made can seem unstable, most of all where that element is among its competing phases.", "Plain r²SCAN's moments in the antiferromagnetic metals that we tested were about right where the measured ones are large, but 1 to 2 μB too high where those are about 2 μB or less. Plain r²SCAN also gives moments, small or large, to many metals that have no magnetic order."], "caution": "Some of these results are doubtful; see the notes after them.", "values": {"magnetic_order": "antiferromagnetic", "kind_of_order_is_decided_in_this_method": true, "net_moment_μB_per_formula_unit": 0.0, "site_moments_μB": {"Sc2": [0.14, -0.14], "Sc5": [0.1, -0.1], "Co": [0.79, -0.79]}, "list_of_orders": [{"order": "the ground state's order (spins opposed in none of the Co–Co pairs at 4.00 Å, all at 4.05 Å and all at 6.32 Å)", "energy_meV_per_magnetic_atom": -4.9}, {"order": "spins opposed in none of the Co–Co pairs at 4.00 Å, none at 4.05 Å and all at 6.32 Å", "energy_meV_per_magnetic_atom": -3.3}, {"order": "spins opposed in all of the Co–Co pairs at 4.00 Å, none at 4.05 Å and all at 6.32 Å", "energy_meV_per_magnetic_atom": -2.7}, {"order": "spins opposed in half of the Co–Co pairs at 4.00 Å, half at 4.05 Å and half at 6.32 Å", "energy_meV_per_magnetic_atom": -2.2}, {"order": "parallel spins on Co", "energy_meV_per_magnetic_atom": 0}]}, "structure": {"cell": {"a": 13.07, "b": 19.584, "c": 3.249}, "sites": [["Sc", "2a", 0, 0, 0], ["Sc", "4g", 0.3083, 0, 0], ["Sc", "4i", 0, 0.1634, 0], ["Sc", "4i", 0, 0.3741, 0], ["Sc", "8p", 0.2415, 0.1709, 0], ["Co", "8q", 0.1555, 0.3981, 0.5], ["Ga", "2c", 0.5, 0, 0.5], ["Ga", "8q", 0.1029, 0.2674, 0.5], ["Ga", "8q", 0.1487, 0.0701, 0.5]], "relaxed_in": "r²SCAN", "starting_structure": "a calculated one from the Alexandria database"}, "ground_state": {"method": "r²SCAN", "program": "dft", "energy_above_hull_meV_per_atom": 11}, "notes_on_the_results": {"notes": ["By their coarse meshes of k-points, the list's energies can be several meV off.", "Spins are parallel out to 3.99 Å, and opposed in all of the Co–Co pairs at 4.06 Å and in none at 5.15 Å. The spins form alternating (100) layers, 2.5 to 4.1 Å apart.", "This is the lowest state found from 18 collinear starts. The list's distances and energies, per Co, are from rougher runs with fewer k-points, on the structure relaxed from parallel spins. With the two compared states relaxed and with the full k-points, this state lies 4.3 meV per Co below the state whose large Co spins are parallel. The list leaves out further states, from −1.8 up."]}}